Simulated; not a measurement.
{"formula": "CsNO2", "space_group": "P3_121", "property": "point defect", "of": {"defect": "Ca on Cs's site"}, "method": {"name": "HSE06 supercell at one k-point, with the atoms held where r²SCAN left them after a search in PBEsol, and corrected for its size", "program": "VASP 6.6.1, with our DFT code for the band gap and the permittivities, and pydefect 0.10.1 for the correction"}, "notes": ["Charges from +1 to −1 were calculated, in a supercell of 48 atoms whose images lie 9.9 Å apart. There, at one mean-value k-point, away from Γ, VASP relaxed 13 defect structures with PBEsol, and then, with r²SCAN, the best at each charge that the defect held. A relaxation stops, often at its first step in the second functional, once it is predicted to gain under 4 meV more in the first or 8 meV in the second, and that gain is counted. One that runs out of steps may have up to 50 meV left. The size correction (after Kumagai and Oba) uses a static permittivity of 6.1 to 6.8 by axis.", "The remaining notes are on the crystal's structure and ground state.", "The gap in r²SCAN is typically 20 to 30% too narrow, by our tests."], "caution": "Some of these results are doubtful; see the notes after them.", "values": {"stable_charges": null, "transition_levels": null}, "structure": {"cell": {"a": 5.934, "c": 7.889}, "sites": [["Cs", "3a", 0.303, 0, "1/3"], ["N", "3b", 0.3166, 0, "5/6"], ["O", "6c", 0.1087, 0.4847, 0.0524]], "relaxed_in": "r²SCAN", "starting_structure": "a calculated one from the Materials Project"}, "ground_state": {"method": "r²SCAN", "program": "our DFT code", "energy_above_hull_meV_per_atom": 0, "magnetic_order": "none"}, "notes_on_the_results": {"notes": ["VASP then ran HSE06 on three of the defect's structures and on the perfect cell, with the atoms held. Those are the states that were stable in r²SCAN or might become so, and the hybrid hasn't tested any other charge. The valence-band top is the perfect cell's highest level, moved by r²SCAN's step from its k-point to the true top, and the gap of 4.3 eV is HSE06's by our DFT code.", "Its levels in HSE06 aren't settled, since not every run finished soundly.", "Counting from the valence-band top, the study from r²SCAN's energies, in the same gap, has (+1/0) at 2.98 eV; (0/−1) at 4.06 eV.", "These further numbers aren't settled. HSE06 has only a state at a charge of +1, and so no level."], "on_the_method": {"known_error": "Twenty donors' levels were 0.13 eV from measured ones on average, but the eight deeper than 0.1 eV were 0.3 off and the worst 1.2."}}, "run_times": {"this_property": ["Our DFT code, r²SCAN single point (12 atoms, 36 k-points): 9 s on 4 vCPUs (Intel Xeon).", "Our DFT code, HSE06 single point with band energies (12 atoms, 36 k-points, bands at 3 k-points): 27 s on 16 vCPUs (AMD EPYC).", "Our DFT code, r²SCAN single point with band energies (12 atoms, 100 k-points, bands at 4 k-points): 20 s on 4 vCPUs (Intel Xeon).", "Our DFT code, r²SCAN DFPT Γ-point phonons, permittivity and Born charges with their ground state (12 atoms, 100 k-points, further k-points of its own for the field's response): 17 s on 16 vCPUs (AMD EPYC).", "pydefect, finite-size charge corrections, 12 runs: 2 to 3 s each on 4 vCPUs, summing to 30 s.", "Its runs, timed or not, include those on the perfect crystal, and the semilocal search for the defect's structures."]}}